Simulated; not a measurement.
{"formula": "YNbO4", "space_group": "C2/c", "property": "spin–orbit splittings at the band edges", "method": {"name": "r²SCAN with spin–orbit coupling", "program": "dft", "known_error": "In our tests on 11 semiconductors with no atom heavier than tellurium, r²SCAN's split-off energies were typically 5% under the measured ones (in Carrier and Wei, arXiv:cond-mat/0403409), while its gaps are usually too narrow, and its spin splittings have had only one test against measurement (Sakano et al., arXiv:1205.3005)."}, "notes": ["The bands, and so the gap, were made self-consistent with spin–orbit coupling, with no atom moved.", "The crystal has an inversion, which with time reversal keeps every level twofold, so no band's spins are split.", "Coordinates of k are in the reciprocal axes of the conventional cell.", "The remaining notes are on the crystal's structure and ground state.", "In a wide-gap oxide of Ti, V, Nb, Ta, Mo or W, the gap in r²SCAN is typically 0 to 15% below the measured edge of absorption, by our tests."], "values": {"r²SCAN_gap_without_the_coupling_eV": 4.14, "r²SCAN_gap_with_the_coupling_eV": 4.14, "valence_top_at": "Γ", "conduction_bottom_at": "near k = (0.1, 0, 0.39)", "valence_spin_splitting_meV": 0, "valence_spin_splitting_coefficient_α_eV_Å": 0, "conduction_spin_splitting_meV": 0, "conduction_spin_splitting_coefficient_α_eV_Å": 0}, "measured": ["Measured: band gap 4.4 eV (transmittance).", "Measured: band gap 4.55 eV (monoclinic fergusonite, powder, UV-vis diffuse reflectance).", "Measured: optical gap 4.4 eV (at an unstated temperature, from Tauc plots of transmittance, on a single crystal)."], "structure": {"cell": {"a": 7.084, "b": 10.985, "c": 5.093, "beta": 131.81}, "sites": [["Y", "4e", 0, 0.1285, 0.25], ["Nb", "4e", 0, 0.6081, 0.25], ["O", "8f", 0.1604, 0.2896, 0.6617], ["O", "8f", 0.2469, 0.4675, 0.2017]], "relaxed_in": "r²SCAN", "starting_structure": "a measured one from the Crystallography Open Database"}, "ground_state": {"method": "r²SCAN", "program": "dft", "energy_above_hull_meV_per_atom": 0, "magnetic_order": "none"}, "notes_on_the_results": {"notes": ["Without the coupling, neither edge is a threefold level that lies clear of the other bands, so no split-off energy is given."]}, "run_times": {"this_property": ["r²SCAN+SOC single point with band energies (12 atoms, 75 k-points, with a search for the band edges): 2.3 min on 16 vCPUs (Intel Xeon)."]}}